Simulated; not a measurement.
{"material": "amorphous SiO₂ on SiGe", "family": "amorphous oxides melted in DFT on cubic channels", "design": {"channel": "SiGe", "host": "Si", "guest": null, "share": 0.3, "nitrogen": 0}, "what": "one periodic stack of amorphous SiO₂ and SiGe(001), with two interfaces", "formula": "Ge44O106Si89", "method": "A stack is periodic, with two abrupt interfaces on SiGe(001), and has no native oxide, interlayer, hydrogen or fixed charge. The insulator has just enough extra anions to take the electrons of the faces' cut bonds. The channel is an unstrained, ordered cell of eight atoms, and not a random alloy. The insulator was first melted and quenched between the faces by the learned potential PET-MAD. It was melted again by Langevin dynamics in r²SCAN (420 eV, Γ point, steps of 3 fs, every mass set to 25 u), for 3.6 ps at 4500 K, and cooled over 8.1 ps. The channel was held as the potential had left it, and its outer three planes were freed below 1100 K. Then r²SCAN relaxed it for up to about eight steps at one k-point, with the channel's inner planes held, and lined up the two sides by the potentials at their atoms. The insulator's edges are medians over 6 cells of the glass alone, which PET-MAD quenched and r²SCAN relaxed. They are from PBE0 with 1/ε∞ of exact exchange, in one snapshot of PET-MAD's zero-point and 300 K vibrations. The channel's edges are HSE06's at r²SCAN's lattice, with the valence edge raised as spin–orbit coupling raises r²SCAN's. The code is our DFT code, but for the channel's lattice and spin–orbit shift and the glass's ε∞, which are VASP's.", "check_against_measurements": {"summary": "This method failed its check, on eight pairs whose measured values were already known, all by internal photoemission in one group. The insulator's conduction edge over the channel's valence edge was 0.46 eV off about its mean miss (root mean square), where 0.35 was asked. The same stacks gave about 0.6 without the DFT melt, and one value for every pair would give 0.22. The edge lay 0.4 eV too low on silicon, on average, with ZrO₂'s 0.9 eV too low, and 0.4 eV too high on Ge and GaAs. Barriers for holes weren't scored. The channel's gap, which the barrier for electrons subtracts, is unchecked, as are the density, the permittivity and the bonds.", "properties": {}}, "caveats": ["The channel's faces keep much of the shape that the potential gave them. In trials, about three quarters of silicon's bonds to the insulator outlasted the DFT melt, and a third of Ge's and GaAs's. A silica-rich glass may melt only in part, as half or more of a silica layer's bonds outlasted it too.", "A stack has a gap if r²SCAN gives it over 0.3 eV at its one k-point. The others are averaged in, and the mean is unsound if they are the majority.", "By our own rule, a cell is partly crystallised if its cations' strongest Bragg peak is over half a perfect crystal's. Glassy ones have 0.15 to 0.4 of it, and some lie between.", "The hybrid's gaps of these glasses can miss those of real films by about 2 eV either way. Silica's is 9.9 eV against a measured 8.9 (Afanas'ev and Stesmans, 2000)."], "this_stack": {"electron_barrier_ev": 3.643, "hole_barrier_ev": 5.306, "r2scan_gap_at_one_k_point_ev": 1.256}, "mean_of_all_stacks": {"electron_barrier_ev": 3.474, "hole_barrier_ev": 5.475, "percent_with_a_gap": 50.0}, "partly_crystallised": false, "strongest_bragg_peak_of_the_cations": 0.182, "mean_atom_of_the_channel_faces": {"bonds_to_insulator_anions": 2.0, "bonds_to_insulator_cations": 0.062, "bonds_along_the_face": 0.0, "share_with_under_four_bonds": 0.125}, "largest_force_left_ev_angstrom": 0.78, "without_the_dft_melt": {"electron_barrier_ev": 3.739, "hole_barrier_ev": 5.21}, "share_of_face_bonds_that_outlasted_the_dft_melt": 0.94, "share_of_insulator_bonds_that_outlasted_it": 0.61, "oxygen_oxygen_bonds": 0, "structure_from_learned_potential": {"lattice_angstrom": [[11.106, 0.0, 0.0], [0.0, 11.106, 0.0], [0.0, 0.0, 32.569]], "sites_fractional": [["Si", 0.0375, 0.0134, 0.4238], ["Ge", 0.2148, 0.2595, 0.4311], ["Si", 0.9938, 0.5045, 0.426], ["Ge", 0.2737, 0.7791, 0.4289], ["Si", 0.4947, 0.9873, 0.4157], ["Ge", 0.7959, 0.2846, 0.4257], ["Si", 0.5118, 0.4961, 0.4312], ["Ge", 0.804, 0.8132, 0.4222], ["Si", 0.1138, 0.3876, 0.3813], ["Ge", 0.3794, 0.1464, 0.3865], ["Si", 0.1285, 0.8717, 0.3817], ["Ge", 0.3864, 0.6239, 0.3885], ["Si", 0.6304, 0.3781, 0.3855], ["Ge", 0.8889, 0.124, 0.3844], ["Si", 0.6329, 0.8733, 0.3794], ["Ge", 0.8782, 0.635, 0.3838], ["Si", 0.0062, 0.2506, 0.3401], ["Ge", 0.2534, 0.0091, 0.3425], ["Si", 0.0055, 0.7495, 0.3404], ["Ge", 0.2526, 0.506, 0.343], ["Si", 0.5087, 0.2562, 0.3419], ["Ge", 0.7516, 0.0073, 0.3405], ["Si", 0.5042, 0.7472, 0.3412], ["Ge", 0.7487, 0.5063, 0.3419], ["Si", 0.1223, 0.125, 0.2984], ["Ge", 0.3778, 0.375, 0.2984], ["Si", 0.1223, 0.625, 0.2984], ["Ge", 0.3778, 0.875, 0.2984], ["Si", 0.6223, 0.125, 0.2984], ["Ge", 0.8778, 0.375, 0.2984], ["Si", 0.6223, 0.625, 0.2984], ["Ge", 0.8778, 0.875, 0.2984], ["Si", 0.0027, 0.0, 0.2558], ["Ge", 0.2472, 0.25, 0.2558], ["Si", 0.0027, 0.5, 0.2558], ["Ge", 0.2472, 0.75, 0.2558], ["Si", 0.5027, 0.0, 0.2558], ["Ge", 0.7472, 0.25, 0.2558], ["Si", 0.5027, 0.5, 0.2558], ["Ge", 0.7472, 0.75, 0.2558], ["Si", 0.1223, 0.375, 0.2131], ["Ge", 0.3778, 0.125, 0.2131], ["Si", 0.1223, 0.875, 0.2131], ["Ge", 0.3778, 0.625, 0.2131], ["Si", 0.6223, 0.375, 0.2131], ["Ge", 0.8778, 0.125, 0.2131], ["Si", 0.6223, 0.875, 0.2131], ["Ge", 0.8778, 0.625, 0.2131], ["Si", 0.0027, 0.25, 0.1705], ["Ge", 0.2472, 0.0, 0.1705], ["Si", 0.0027, 0.75, 0.1705], ["Ge", 0.2472, 0.5, 0.1705], ["Si", 0.5027, 0.25, 0.1705], ["Ge", 0.7472, 0.0, 0.1705], ["Si", 0.5027, 0.75, 0.1705], ["Ge", 0.7472, 0.5, 0.1705], ["Si", 0.1223, 0.125, 0.1279], ["Ge", 0.3778, 0.375, 0.1279], ["Si", 0.1223, 0.625, 0.1279], ["Ge", 0.3778, 0.875, 0.1279], ["Si", 0.6223, 0.125, 0.1279], ["Ge", 0.8778, 0.375, 0.1279], ["Si", 0.6223, 0.625, 0.1279], ["Ge", 0.8778, 0.875, 0.1279], ["Si", 0.0033, 0.9983, 0.0882], ["Ge", 0.2486, 0.2484, 0.086], ["Si", 0.001, 0.4969, 0.0818], ["Ge", 0.2502, 0.7409, 0.0847], ["Si", 0.508, 0.9997, 0.0861], ["Ge", 0.7518, 0.2441, 0.0856], ["Si", 0.501, 0.5054, 0.0855], ["Ge", 0.7491, 0.7433, 0.0827], ["Si", 0.1263, 0.3618, 0.0396], ["Ge", 0.3876, 0.1283, 0.0463], ["Si", 0.1162, 0.8692, 0.048], ["Ge", 0.3874, 0.6316, 0.0378], ["Si", 0.6163, 0.3678, 0.0485], ["Ge", 0.8951, 0.1243, 0.0429], ["Si", 0.6189, 0.875, 0.0408], ["Ge", 0.8788, 0.6244, 0.0362], ["Si", 0.0533, 0.1951, 0.9971], ["Ge", 0.2579, 0.9915, 0.012], ["Si", 0.0407, 0.7844, 0.9875], ["Ge", 0.2797, 0.4714, 0.0006], ["Si", 0.4863, 0.2697, 0.0034], ["Ge", 0.7599, 0.0006, 0.0046], ["Si", 0.4718, 0.7959, 0.9948], ["Ge", 0.7296, 0.481, 0.0014], ["O", 0.6277, 0.1217, 0.5289], ["O", 0.7881, 0.0189, 0.952], ["O", 0.888, 0.6119, 0.7598], ["Si", 0.2329, 0.7304, 0.8404], ["Si", 0.8225, 0.2193, 0.6915], ["O", 0.5385, 0.2568, 0.8822], ["Si", 0.1752, 0.3228, 0.8504], ["O", 0.5884, 0.0411, 0.9106], ["O", 0.6443, 0.6617, 0.5337], ["O", 0.1369, 0.7584, 0.8035], ["Si", 0.3535, 0.4915, 0.8127], ["Si", 0.8179, 0.5465, 0.7973], ["Si", 0.5893, 0.3271, 0.651], ["O", 0.1111, 0.4148, 0.6409], ["O", 0.6741, 0.923, 0.6688], ["O", 0.9203, 0.5176, 0.8317], ["Si", 0.9117, 0.3481, 0.9443], ["O", 0.3633, 0.1548, 0.5797], ["O", 0.7917, 0.9819, 0.8706], ["O", 0.9998, 0.6109, 0.916], ["O", 0.5611, 0.2995, 0.7583], ["O", 0.4323, 0.1962, 0.492], ["O", 0.1995, 0.9813, 0.8043], ["O", 0.696, 0.6211, 0.6102], ["Si", 0.2971, 0.1003, 0.8855], ["O", 0.9009, 0.4079, 0.6113], ["O", 0.8456, 0.9487, 0.6145], ["O", 0.4949, 0.4996, 0.8231], ["O", 0.7978, 0.2879, 0.5515], ["O", 0.8984, 0.4006, 0.4425], ["O", 0.8793, 0.7685, 0.8759], ["O", 0.7845, 0.3682, 0.9665], ["O", 0.9356, 0.5206, 0.6846], ["O", 0.2763, 0.7948, 0.4835], ["O", 0.7072, 0.616, 0.821], ["O", 0.0886, 0.6459, 0.9892], ["Si", 0.4607, 0.3366, 0.5033], ["O", 0.4961, 0.2628, 0.682], ["Si", 0.8863, 0.4012, 0.5619], ["O", 0.3682, 0.8947, 0.9849], ["O", 0.1831, 0.0231, 0.5305], ["O", 0.1228, 0.4372, 0.8783], ["O", 0.1298, 0.8981, 0.6722], ["O", 0.2433, 0.342, 0.7058], ["O", 0.51, 0.7727, 0.4811], ["O", 0.9508, 0.9591, 0.5438], ["O", 0.5829, 0.7046, 0.6757], ["Si", 0.503, 0.203, 0.7266], ["Si", 0.2276, 0.1038, 0.5706], ["O", 0.1951, 0.0181, 0.609], ["Si", 0.5532, 0.8459, 0.6669], ["O", 0.4329, 0.9369, 0.7788], ["O", 0.3454, 0.8225, 0.8379], ["O", 0.5671, 0.0332, 0.4564], ["O", 0.017, 0.9484, 0.8952], ["Si", 0.7018, 0.2955, 0.7735], ["Si", 0.3403, 0.9536, 0.8161], ["O", 0.0431, 0.3111, 0.8271], ["Si", 0.402, 0.757, 0.6013], ["O", 0.4953, 0.8546, 0.6211], ["O", 0.5441, 0.2948, 0.6048], ["O", 0.6045, 0.3515, 0.5104], ["Si", 0.5796, 0.6034, 0.6395], ["Si", 0.814, 0.952, 0.6628], ["O", 0.1884, 0.3022, 0.4841], ["O", 0.2946, 0.3629, 0.826], ["Si", 0.2379, 0.4762, 0.7283], ["Si", 0.087, 0.8935, 0.7925], ["O", 0.7026, 0.2317, 0.8185], ["O", 0.7548, 0.4291, 0.7781], ["O", 0.1663, 0.7605, 0.8837], ["Si", 0.0433, 0.0229, 0.5131], ["O", 0.1555, 0.2302, 0.5638], ["Si", 0.0323, 0.8448, 0.7036], ["Si", 0.515, 0.0768, 0.5007], ["O", 0.6028, 0.5342, 0.971], ["O", 0.7594, 0.6472, 0.9302], ["O", 0.3789, 0.0643, 0.8459], ["O", 0.7207, 0.2748, 0.6611], ["O", 0.2268, 0.5105, 0.9496], ["Si", 0.461, 0.999, 0.7356], ["O", 0.7853, 0.2316, 0.7394], ["O", 0.024, 0.9552, 0.4695], ["Si", 0.7338, 0.057, 0.9077], ["Si", 0.6306, 0.693, 0.4858], ["O", 0.9639, 0.9182, 0.818], ["O", 0.3746, 0.1497, 0.9236], ["O", 0.7553, 0.1987, 0.8965], ["Si", 0.3997, 0.827, 0.5082], ["O", 0.0478, 0.8269, 0.6005], ["O", 0.0089, 0.3866, 0.5352], ["O", 0.6098, 0.5752, 0.4565], ["Si", 0.6738, 0.2791, 0.8646], ["O", 0.3788, 0.9035, 0.4231], ["O", 0.8272, 0.5273, 0.5486], ["Si", 0.9875, 0.4168, 0.8578], ["O", 0.5858, 0.0783, 0.7311], ["Si", 0.7548, 0.6424, 0.5654], ["O", 0.5848, 0.4705, 0.6587], ["Si", 0.4046, 0.294, 0.589], ["O", 0.4328, 0.9681, 0.5177], ["Si", 0.0869, 0.5503, 0.9507], ["O", 0.3943, 0.763, 0.5522], ["O", 0.1541, 0.0955, 0.9854], ["O", 0.0572, 0.7051, 0.7119], ["O", 0.0512, 0.9169, 0.7459], ["O", 0.5621, 0.2106, 0.9655], ["Si", 0.8877, 0.7047, 0.92], ["O", 0.3297, 0.3613, 0.6248], ["O", 0.8452, 0.0808, 0.6815], ["Si", 0.1402, 0.8834, 0.9092], ["O", 0.2813, 0.5957, 0.8369], ["Si", 0.2439, 0.4104, 0.6603], ["O", 0.1976, 0.1994, 0.8746], ["O", 0.1016, 0.502, 0.7447], ["O", 0.9168, 0.7908, 0.9598], ["O", 0.3943, 0.3693, 0.5461], ["Si", 0.6115, 0.5403, 0.8494], ["O", 0.3785, 0.1241, 0.7334], ["O", 0.4546, 0.6252, 0.614], ["O", 0.2704, 0.787, 0.6192], ["O", 0.763, 0.2173, 0.4731], ["O", 0.8431, 0.757, 0.5667], ["O", 0.3347, 0.5037, 0.7636], ["O", 0.457, 0.898, 0.7001], ["O", 0.9055, 0.3725, 0.8956], ["O", 0.3865, 0.3602, 0.9851], ["Si", 0.7034, 0.2446, 0.5172], ["O", 0.1337, 0.1212, 0.4292], ["O", 0.8962, 0.8547, 0.6867], ["O", 0.7497, 0.7616, 0.471], ["O", 0.9456, 0.2891, 0.6808], ["Si", 0.9721, 0.4093, 0.6544], ["O", 0.1371, 0.8526, 0.9574], ["O", 0.9755, 0.2203, 0.9554], ["Si", 0.1628, 0.8826, 0.6244], ["Si", 0.0921, 0.2753, 0.5209], ["O", 0.2453, 0.9769, 0.9025], ["O", 0.0851, 0.5807, 0.4511], ["Si", 0.9206, 0.8709, 0.5815], ["O", 0.4269, 0.4201, 0.4637], ["O", 0.0065, 0.1631, 0.5069], ["Si", 0.6145, 0.6356, 0.9356], ["O", 0.0049, 0.4403, 0.9666], ["O", 0.5634, 0.6108, 0.8899], ["O", 0.5417, 0.753, 0.9531], ["Si", 0.9919, 0.5829, 0.7256], ["Si", 0.913, 0.9055, 0.8637], ["O", 0.6872, 0.4235, 0.8651], ["Si", 0.5167, 0.1661, 0.9205], ["O", 0.2711, 0.5414, 0.6836]]}, "structure_after_r2scan_melt": {"lattice_angstrom": [[11.106, 0.0, 0.0], [0.0, 11.106, 0.0], [0.0, 0.0, 32.569]], "sites_fractional": [["Si", 0.021, 0.0165, 0.4215], ["Ge", 0.2106, 0.2409, 0.4226], ["Si", 0.9885, 0.4952, 0.4192], ["Ge", 0.2726, 0.7771, 0.4232], ["Si", 0.5001, 0.9717, 0.4258], ["Ge", 0.7825, 0.2894, 0.421], ["Si", 0.4995, 0.4866, 0.4233], ["Ge", 0.7675, 0.8041, 0.4415], ["Si", 0.1132, 0.377, 0.3759], ["Ge", 0.3842, 0.1289, 0.3884], ["Si", 0.123, 0.8757, 0.3813], ["Ge", 0.38, 0.6231, 0.3844], ["Si", 0.6281, 0.3769, 0.3815], ["Ge", 0.8744, 0.1246, 0.3842], ["Si", 0.6303, 0.8662, 0.3813], ["Ge", 0.8523, 0.6494, 0.3857], ["Si", 0.9966, 0.2419, 0.3385], ["Ge", 0.2539, 0.0042, 0.3422], ["Si", 0.9968, 0.7467, 0.3415], ["Ge", 0.249, 0.5043, 0.34], ["Si", 0.5023, 0.249, 0.3417], ["Ge", 0.7444, 0.0019, 0.3411], ["Si", 0.5015, 0.7489, 0.3408], ["Ge", 0.7523, 0.5071, 0.3414], ["Si", 0.1223, 0.125, 0.2984], ["Ge", 0.3778, 0.375, 0.2984], ["Si", 0.1223, 0.625, 0.2984], ["Ge", 0.3778, 0.875, 0.2984], ["Si", 0.6223, 0.125, 0.2984], ["Ge", 0.8778, 0.375, 0.2984], ["Si", 0.6223, 0.625, 0.2984], ["Ge", 0.8778, 0.875, 0.2984], ["Si", 0.0027, 0.0, 0.2558], ["Ge", 0.2472, 0.25, 0.2558], ["Si", 0.0027, 0.5, 0.2558], ["Ge", 0.2472, 0.75, 0.2558], ["Si", 0.5027, 0.0, 0.2558], ["Ge", 0.7472, 0.25, 0.2558], ["Si", 0.5027, 0.5, 0.2558], ["Ge", 0.7472, 0.75, 0.2558], ["Si", 0.1223, 0.375, 0.2131], ["Ge", 0.3778, 0.125, 0.2131], ["Si", 0.1223, 0.875, 0.2131], ["Ge", 0.3778, 0.625, 0.2131], ["Si", 0.6223, 0.375, 0.2131], ["Ge", 0.8778, 0.125, 0.2131], ["Si", 0.6223, 0.875, 0.2131], ["Ge", 0.8778, 0.625, 0.2131], ["Si", 0.0027, 0.25, 0.1705], ["Ge", 0.2472, 0.0, 0.1705], ["Si", 0.0027, 0.75, 0.1705], ["Ge", 0.2472, 0.5, 0.1705], ["Si", 0.5027, 0.25, 0.1705], ["Ge", 0.7472, 0.0, 0.1705], ["Si", 0.5027, 0.75, 0.1705], ["Ge", 0.7472, 0.5, 0.1705], ["Si", 0.1223, 0.125, 0.1279], ["Ge", 0.3778, 0.375, 0.1279], ["Si", 0.1223, 0.625, 0.1279], ["Ge", 0.3778, 0.875, 0.1279], ["Si", 0.6223, 0.125, 0.1279], ["Ge", 0.8778, 0.375, 0.1279], ["Si", 0.6223, 0.625, 0.1279], ["Ge", 0.8778, 0.875, 0.1279], ["Si", 0.0092, 0.9921, 0.089], ["Ge", 0.2491, 0.2503, 0.0848], ["Si", 0.0014, 0.5004, 0.0867], ["Ge", 0.255, 0.7419, 0.0861], ["Si", 0.5072, 0.0005, 0.0854], ["Ge", 0.7521, 0.2444, 0.085], ["Si", 0.5051, 0.5026, 0.083], ["Ge", 0.7383, 0.755, 0.0837], ["Si", 0.1311, 0.3911, 0.0441], ["Ge", 0.3883, 0.1293, 0.0431], ["Si", 0.1271, 0.8657, 0.0472], ["Ge", 0.4002, 0.6443, 0.0393], ["Si", 0.6164, 0.3631, 0.0433], ["Ge", 0.8915, 0.1105, 0.0466], ["Si", 0.6181, 0.8918, 0.0378], ["Ge", 0.8619, 0.6079, 0.0469], ["Si", 0.0279, 0.1798, 0.9949], ["Ge", 0.2546, 0.995, 0.012], ["Si", 0.0325, 0.7738, 0.9928], ["Ge", 0.2792, 0.5004, 0.0056], ["Si", 0.4762, 0.2803, 0.9985], ["Ge", 0.7598, 0.0131, 0.9968], ["Si", 0.4702, 0.807, 0.9926], ["Ge", 0.7421, 0.4826, 0.0036], ["O", 0.4554, 0.0973, 0.5236], ["O", 0.6978, 0.1607, 0.9795], ["O", 0.8091, 0.6228, 0.7469], ["Si", 0.457, 0.598, 0.7866], ["Si", 0.8, 0.3049, 0.7417], ["O", 0.3868, 0.3332, 0.8704], ["Si", 0.0713, 0.2377, 0.8674], ["O", 0.5564, 0.1816, 0.8822], ["O", 0.6, 0.5838, 0.5352], ["O", 0.8148, 0.9712, 0.8186], ["Si", 0.2944, 0.4136, 0.764], ["Si", 0.7158, 0.5503, 0.7752], ["Si", 0.5706, 0.2393, 0.626], ["O", 0.0339, 0.3864, 0.6905], ["O", 0.6853, 0.7199, 0.69], ["O", 0.874, 0.5144, 0.8795], ["Si", 0.795, 0.2414, 0.9528], ["O", 0.4633, 0.2245, 0.5924], ["O", 0.8838, 0.9735, 0.8963], ["O", 0.0918, 0.5633, 0.9034], ["O", 0.3338, 0.5555, 0.7629], ["O", 0.3894, 0.3312, 0.5255], ["O", 0.0855, 0.7877, 0.8621], ["O", 0.5556, 0.6017, 0.6152], ["Si", 0.2172, 0.1102, 0.8966], ["O", 0.9069, 0.3767, 0.6231], ["O", 0.7534, 0.9672, 0.6012], ["O", 0.0421, 0.585, 0.8243], ["O", 0.684, 0.1386, 0.5325], ["O", 0.893, 0.3984, 0.4363], ["O", 0.0262, 0.985, 0.8208], ["O", 0.7891, 0.3846, 0.9633], ["O", 0.8737, 0.5635, 0.6728], ["O", 0.2163, 0.7497, 0.4727], ["O", 0.5799, 0.5805, 0.7597], ["O", 0.9124, 0.7077, 0.0078], ["Si", 0.3195, 0.3929, 0.4877], ["O", 0.2289, 0.0126, 0.6679], ["Si", 0.7975, 0.3816, 0.5906], ["O", 0.3565, 0.8946, 0.9831], ["O", 0.0959, 0.9901, 0.5258], ["O", 0.0585, 0.3768, 0.8545], ["O", 0.996, 0.9808, 0.6682], ["O", 0.3635, 0.365, 0.7231], ["O", 0.4255, 0.7055, 0.5034], ["O", 0.8605, 0.9094, 0.5325], ["O", 0.4574, 0.6956, 0.6822], ["Si", 0.2637, 0.139, 0.6909], ["Si", 0.1847, 0.0298, 0.5623], ["O", 0.0972, 0.0509, 0.6017], ["Si", 0.5607, 0.7972, 0.6873], ["O", 0.3347, 0.9338, 0.7698], ["O", 0.193, 0.749, 0.7911], ["O", 0.5819, 0.0189, 0.4645], ["O", 0.947, 0.1716, 0.8557], ["Si", 0.6139, 0.1805, 0.7877], ["Si", 0.3184, 0.822, 0.8001], ["O", 0.1832, 0.9709, 0.9041], ["Si", 0.2448, 0.7881, 0.5899], ["O", 0.3419, 0.7053, 0.6137], ["O", 0.6107, 0.1089, 0.6424], ["O", 0.3682, 0.4906, 0.6517], ["Si", 0.4301, 0.6202, 0.6403], ["Si", 0.6788, 0.9828, 0.6424], ["O", 0.5203, 0.3173, 0.6645], ["O", 0.1896, 0.1604, 0.8488], ["Si", 0.0687, 0.7244, 0.8164], ["Si", 0.9266, 0.92, 0.7897], ["O", 0.5148, 0.2854, 0.7997], ["O", 0.7564, 0.4113, 0.7728], ["O", 0.4656, 0.5076, 0.8256], ["Si", 0.9576, 0.9951, 0.5091], ["O", 0.255, 0.1547, 0.5546], ["Si", 0.8945, 0.9293, 0.6975], ["Si", 0.5864, 0.0445, 0.5139], ["O", 0.6698, 0.6069, 0.979], ["O", 0.6566, 0.6117, 0.8987], ["O", 0.3078, 0.8684, 0.8468], ["O", 0.1512, 0.1854, 0.7196], ["O", 0.2769, 0.5212, 0.9511], ["Si", 0.4458, 0.9971, 0.7457], ["O", 0.6977, 0.203, 0.7473], ["O", 0.9687, 0.9509, 0.4622], ["Si", 0.6779, 0.2488, 0.8696], ["Si", 0.5622, 0.6579, 0.4945], ["O", 0.9184, 0.9755, 0.7438], ["O", 0.3481, 0.1346, 0.9152], ["O", 0.709, 0.1857, 0.8259], ["Si", 0.2812, 0.6707, 0.507], ["O", 0.7212, 0.7471, 0.5768], ["O", 0.2785, 0.5263, 0.5022], ["O", 0.5713, 0.5606, 0.4573], ["Si", 0.4127, 0.3688, 0.8225], ["O", 0.3892, 0.8842, 0.437], ["O", 0.8286, 0.3272, 0.546], ["Si", 0.014, 0.5116, 0.8659], ["O", 0.5377, 0.0606, 0.7779], ["Si", 0.6574, 0.6149, 0.5796], ["O", 0.7648, 0.523, 0.5875], ["Si", 0.3844, 0.3614, 0.6741], ["O", 0.2164, 0.7078, 0.5498], ["Si", 0.1899, 0.6238, 0.9331], ["O", 0.2802, 0.9233, 0.5722], ["O", 0.1414, 0.091, 0.9867], ["O", 0.9085, 0.7828, 0.6965], ["O", 0.9537, 0.7777, 0.7921], ["O", 0.4953, 0.2881, 0.9488], ["Si", 0.8532, 0.9052, 0.9392], ["O", 0.6837, 0.3056, 0.607], ["O", 0.5787, 0.8757, 0.6454], ["Si", 0.2087, 0.8414, 0.8822], ["O", 0.4369, 0.7368, 0.7981], ["Si", 0.069, 0.3015, 0.7299], ["O", 0.1171, 0.2072, 0.9148], ["O", 0.7265, 0.5912, 0.8228], ["O", 0.9875, 0.8653, 0.957], ["O", 0.2117, 0.3078, 0.4723], ["Si", 0.7319, 0.5278, 0.8673], ["O", 0.3843, 0.0982, 0.7162], ["O", 0.2956, 0.2495, 0.6592], ["O", 0.1415, 0.8264, 0.6233], ["O", 0.7356, 0.2606, 0.4714], ["O", 0.6172, 0.9213, 0.5376], ["O", 0.9403, 0.2617, 0.7507], ["O", 0.5236, 0.8926, 0.723], ["O", 0.7733, 0.2218, 0.9053], ["O", 0.358, 0.3608, 0.0062], ["Si", 0.7931, 0.2197, 0.5146], ["O", 0.1148, 0.1192, 0.4344], ["O", 0.766, 0.9762, 0.6822], ["O", 0.6588, 0.7558, 0.4796], ["O", 0.7999, 0.3522, 0.6952], ["Si", 0.9051, 0.4217, 0.67], ["O", 0.2586, 0.7368, 0.912], ["O", 0.9305, 0.188, 0.9584], ["Si", 0.1157, 0.9642, 0.6411], ["Si", 0.3909, 0.2038, 0.5499], ["O", 0.0646, 0.3178, 0.0072], ["O", 0.0712, 0.5781, 0.4446], ["Si", 0.74, 0.8842, 0.5606], ["O", 0.407, 0.3965, 0.4472], ["O", 0.9109, 0.1347, 0.5092], ["Si", 0.6584, 0.6928, 0.9395], ["O", 0.1265, 0.6769, 0.9743], ["O", 0.7697, 0.7865, 0.9335], ["O", 0.5341, 0.7665, 0.9482], ["Si", 0.8159, 0.671, 0.7004], ["Si", 0.913, 0.0304, 0.8509], ["O", 0.6708, 0.3936, 0.8667], ["Si", 0.4427, 0.2402, 0.9049], ["O", 0.1511, 0.3866, 0.76]]}, "structure_after_r2scan": {"lattice_angstrom": [[11.106, 0.0, 0.0], [0.0, 11.106, 0.0], [0.0, 0.0, 32.569]], "sites_fractional": [["Si", 0.0234, 0.007, 0.4207], ["Ge", 0.222, 0.2214, 0.4236], ["Si", 0.9986, 0.4686, 0.4164], ["Ge", 0.2686, 0.774, 0.423], ["Si", 0.4914, 0.9656, 0.4262], ["Ge", 0.7767, 0.2796, 0.4203], ["Si", 0.4926, 0.4774, 0.4258], ["Ge", 0.7513, 0.7996, 0.442], ["Si", 0.132, 0.362, 0.3773], ["Ge", 0.3882, 0.1204, 0.3878], ["Si", 0.1248, 0.8716, 0.3796], ["Ge", 0.3862, 0.624, 0.3856], ["Si", 0.6229, 0.3763, 0.3813], ["Ge", 0.8799, 0.1201, 0.3831], ["Si", 0.6289, 0.8679, 0.3824], ["Ge", 0.8539, 0.6633, 0.3891], ["Si", 0.998, 0.245, 0.3386], ["Ge", 0.2522, 0.004, 0.3412], ["Si", 0.998, 0.7479, 0.3406], ["Ge", 0.2529, 0.5049, 0.341], ["Si", 0.5018, 0.2475, 0.3413], ["Ge", 0.7447, 0.0002, 0.3406], ["Si", 0.505, 0.7488, 0.3406], ["Ge", 0.754, 0.5084, 0.3429], ["Si", 0.1223, 0.125, 0.2984], ["Ge", 0.3778, 0.375, 0.2984], ["Si", 0.1223, 0.625, 0.2984], ["Ge", 0.3778, 0.875, 0.2984], ["Si", 0.6223, 0.125, 0.2984], ["Ge", 0.8778, 0.375, 0.2984], ["Si", 0.6223, 0.625, 0.2984], ["Ge", 0.8778, 0.875, 0.2984], ["Si", 0.0027, 0.0, 0.2558], ["Ge", 0.2472, 0.25, 0.2558], ["Si", 0.0027, 0.5, 0.2558], ["Ge", 0.2472, 0.75, 0.2558], ["Si", 0.5027, 0.0, 0.2558], ["Ge", 0.7472, 0.25, 0.2558], ["Si", 0.5027, 0.5, 0.2558], ["Ge", 0.7472, 0.75, 0.2558], ["Si", 0.1223, 0.375, 0.2131], ["Ge", 0.3778, 0.125, 0.2131], ["Si", 0.1223, 0.875, 0.2131], ["Ge", 0.3778, 0.625, 0.2131], ["Si", 0.6223, 0.375, 0.2131], ["Ge", 0.8778, 0.125, 0.2131], ["Si", 0.6223, 0.875, 0.2131], ["Ge", 0.8778, 0.625, 0.2131], ["Si", 0.0027, 0.25, 0.1705], ["Ge", 0.2472, 0.0, 0.1705], ["Si", 0.0027, 0.75, 0.1705], ["Ge", 0.2472, 0.5, 0.1705], ["Si", 0.5027, 0.25, 0.1705], ["Ge", 0.7472, 0.0, 0.1705], ["Si", 0.5027, 0.75, 0.1705], ["Ge", 0.7472, 0.5, 0.1705], ["Si", 0.1223, 0.125, 0.1279], ["Ge", 0.3778, 0.375, 0.1279], ["Si", 0.1223, 0.625, 0.1279], ["Ge", 0.3778, 0.875, 0.1279], ["Si", 0.6223, 0.125, 0.1279], ["Ge", 0.8778, 0.375, 0.1279], ["Si", 0.6223, 0.625, 0.1279], ["Ge", 0.8778, 0.875, 0.1279], ["Si", 0.0086, 0.9916, 0.0887], ["Ge", 0.2468, 0.2518, 0.0846], ["Si", 0.0031, 0.5025, 0.0861], ["Ge", 0.2547, 0.7425, 0.086], ["Si", 0.5046, 0.0032, 0.0852], ["Ge", 0.753, 0.2425, 0.0841], ["Si", 0.5049, 0.5032, 0.0845], ["Ge", 0.7345, 0.7559, 0.0846], ["Si", 0.1278, 0.3889, 0.043], ["Ge", 0.3876, 0.1319, 0.0428], ["Si", 0.125, 0.8662, 0.0471], ["Ge", 0.3991, 0.6463, 0.0402], ["Si", 0.6156, 0.3642, 0.0438], ["Ge", 0.8944, 0.1108, 0.0458], ["Si", 0.6191, 0.8911, 0.0379], ["Ge", 0.8589, 0.6138, 0.0475], ["Si", 0.0294, 0.1792, 0.9941], ["Ge", 0.2539, 0.9952, 0.0116], ["Si", 0.0194, 0.7762, 0.9932], ["Ge", 0.2741, 0.5033, 0.0071], ["Si", 0.4717, 0.2831, 0.9988], ["Ge", 0.7607, 0.0105, 0.9977], ["Si", 0.4704, 0.8063, 0.9939], ["Ge", 0.7441, 0.4809, 0.004], ["O", 0.4513, 0.0851, 0.527], ["O", 0.7015, 0.1585, 0.9799], ["O", 0.7991, 0.6188, 0.7472], ["Si", 0.4463, 0.5953, 0.7872], ["Si", 0.794, 0.3035, 0.7429], ["O", 0.3814, 0.3282, 0.8706], ["Si", 0.0649, 0.2343, 0.865], ["O", 0.5533, 0.1791, 0.8833], ["O", 0.6004, 0.6132, 0.5372], ["O", 0.8105, 0.9695, 0.8176], ["Si", 0.2904, 0.4118, 0.7638], ["Si", 0.707, 0.547, 0.776], ["Si", 0.5687, 0.246, 0.625], ["O", 0.0187, 0.3919, 0.6901], ["O", 0.6737, 0.7306, 0.6931], ["O", 0.866, 0.509, 0.8779], ["Si", 0.796, 0.2405, 0.9533], ["O", 0.4584, 0.2149, 0.5944], ["O", 0.874, 0.9737, 0.896], ["O", 0.083, 0.5561, 0.903], ["O", 0.3231, 0.5557, 0.7636], ["O", 0.388, 0.3205, 0.5262], ["O", 0.0774, 0.7843, 0.862], ["O", 0.5711, 0.6018, 0.617], ["Si", 0.2084, 0.1096, 0.8958], ["O", 0.8895, 0.3709, 0.6231], ["O", 0.7633, 0.9782, 0.6004], ["O", 0.0348, 0.5833, 0.8239], ["O", 0.6786, 0.1325, 0.5314], ["O", 0.8883, 0.3946, 0.4336], ["O", 0.0214, 0.9807, 0.822], ["O", 0.7975, 0.3824, 0.9646], ["O", 0.8482, 0.563, 0.6706], ["O", 0.1997, 0.7222, 0.469], ["O", 0.5691, 0.5718, 0.7609], ["O", 0.8927, 0.7304, 0.0106], ["Si", 0.3103, 0.3782, 0.4889], ["O", 0.2353, 0.0205, 0.6641], ["Si", 0.7898, 0.3838, 0.587], ["O", 0.3565, 0.8939, 0.983], ["O", 0.0953, 0.9903, 0.5227], ["O", 0.0517, 0.3726, 0.8534], ["O", 0.0125, 0.9581, 0.6695], ["O", 0.3657, 0.3693, 0.7233], ["O", 0.4067, 0.6817, 0.5026], ["O", 0.8676, 0.9024, 0.5336], ["O", 0.4498, 0.7115, 0.6764], ["Si", 0.2588, 0.1427, 0.6902], ["Si", 0.1837, 0.0213, 0.5603], ["O", 0.0955, 0.0278, 0.5999], ["Si", 0.5537, 0.8098, 0.6854], ["O", 0.3305, 0.9338, 0.7733], ["O", 0.1876, 0.7503, 0.792], ["O", 0.573, 0.018, 0.4646], ["O", 0.9388, 0.1691, 0.8545], ["Si", 0.6086, 0.1798, 0.7888], ["Si", 0.3123, 0.8201, 0.8031], ["O", 0.1711, 0.9713, 0.9039], ["Si", 0.2511, 0.7787, 0.5867], ["O", 0.3611, 0.6987, 0.6038], ["O", 0.63, 0.1267, 0.6431], ["O", 0.3722, 0.4972, 0.6512], ["Si", 0.4379, 0.6227, 0.637], ["Si", 0.6886, 0.9956, 0.6424], ["O", 0.5203, 0.3217, 0.6639], ["O", 0.1829, 0.1568, 0.8478], ["Si", 0.0635, 0.7239, 0.8166], ["Si", 0.9245, 0.9205, 0.7898], ["O", 0.513, 0.2852, 0.8009], ["O", 0.7505, 0.4082, 0.7743], ["O", 0.4552, 0.5078, 0.8273], ["Si", 0.9571, 0.9903, 0.5078], ["O", 0.2517, 0.1488, 0.5573], ["Si", 0.9017, 0.9206, 0.6976], ["Si", 0.5815, 0.0357, 0.5141], ["O", 0.6721, 0.6017, 0.9782], ["O", 0.6515, 0.6092, 0.8986], ["O", 0.303, 0.8603, 0.8507], ["O", 0.1364, 0.1862, 0.7141], ["O", 0.2658, 0.5247, 0.9527], ["Si", 0.4363, 0.9999, 0.7476], ["O", 0.6943, 0.1992, 0.7488], ["O", 0.9628, 0.9438, 0.4607], ["Si", 0.6749, 0.2485, 0.8699], ["Si", 0.5463, 0.6493, 0.4936], ["O", 0.9215, 0.9695, 0.7437], ["O", 0.3409, 0.1308, 0.9137], ["O", 0.7045, 0.1828, 0.8268], ["Si", 0.2644, 0.6518, 0.5063], ["O", 0.736, 0.7536, 0.5821], ["O", 0.2519, 0.5058, 0.502], ["O", 0.5632, 0.5297, 0.4652], ["Si", 0.4092, 0.3672, 0.8228], ["O", 0.379, 0.8827, 0.4411], ["O", 0.83, 0.3168, 0.5453], ["Si", 0.0063, 0.5063, 0.865], ["O", 0.531, 0.0602, 0.7795], ["Si", 0.6677, 0.6251, 0.5802], ["O", 0.7727, 0.5259, 0.5806], ["Si", 0.3859, 0.3663, 0.6743], ["O", 0.2015, 0.696, 0.5489], ["Si", 0.1702, 0.6203, 0.9355], ["O", 0.2808, 0.9113, 0.5669], ["O", 0.1426, 0.0905, 0.9848], ["O", 0.9007, 0.776, 0.6974], ["O", 0.9508, 0.7777, 0.791], ["O", 0.4857, 0.2857, 0.9488], ["Si", 0.8494, 0.904, 0.939], ["O", 0.6635, 0.3268, 0.6006], ["O", 0.5824, 0.8954, 0.646], ["Si", 0.1963, 0.8407, 0.8838], ["O", 0.43, 0.7349, 0.7984], ["Si", 0.06, 0.3047, 0.7282], ["O", 0.1103, 0.2093, 0.9126], ["O", 0.7172, 0.5906, 0.8229], ["O", 0.9833, 0.8639, 0.955], ["O", 0.209, 0.2842, 0.4741], ["Si", 0.7239, 0.5246, 0.867], ["O", 0.3703, 0.1039, 0.7203], ["O", 0.2949, 0.2569, 0.6607], ["O", 0.163, 0.8145, 0.6255], ["O", 0.7336, 0.2611, 0.4717], ["O", 0.6248, 0.9127, 0.5367], ["O", 0.9349, 0.2664, 0.7514], ["O", 0.5101, 0.8987, 0.7217], ["O", 0.771, 0.225, 0.9052], ["O", 0.3594, 0.3693, 0.0068], ["Si", 0.7895, 0.2118, 0.5139], ["O", 0.1216, 0.103, 0.436], ["O", 0.779, 0.9806, 0.681], ["O", 0.6127, 0.7527, 0.4687], ["O", 0.7875, 0.3492, 0.6958], ["Si", 0.8884, 0.4218, 0.6695], ["O", 0.2342, 0.7401, 0.9173], ["O", 0.9291, 0.1824, 0.9581], ["Si", 0.127, 0.9512, 0.6405], ["Si", 0.3887, 0.1944, 0.5517], ["O", 0.067, 0.3182, 0.0038], ["O", 0.0025, 0.6098, 0.421], ["Si", 0.7486, 0.886, 0.5623], ["O", 0.3901, 0.3906, 0.4465], ["O", 0.9057, 0.1265, 0.5075], ["Si", 0.6563, 0.6902, 0.9396], ["O", 0.0947, 0.6617, 0.9762], ["O", 0.7637, 0.7875, 0.9321], ["O", 0.5314, 0.7623, 0.9505], ["Si", 0.8033, 0.6699, 0.7011], ["Si", 0.9069, 0.0275, 0.8513], ["O", 0.6606, 0.3931, 0.8658], ["Si", 0.4374, 0.2363, 0.9048], ["O", 0.1481, 0.3828, 0.758]]}, "definitions": "The barrier for holes is the channel's valence edge less the insulator's, and that for electrons is the insulator's conduction edge less the channel's. By our own rule, the glass's valence edge passes over one filled level for every 20 anions, which in oxides usually puts it 0.2 to 0.7 eV under the highest, and with nitrogen can put it further. Its conduction edge passes over up to as many empty levels that are spread over fewer than ten atoms.", "run_times": ["r²SCAN and HSE06 on the channel's crystal in our DFT code (8 atoms): 40 s on 16 vCPUs (AMD EPYC).", "melt, quench and vibrations of the glass with PET-MAD, 6 runs (117 atoms): 2,438 to 2,602 s each on 4 vCPUs (AMD EPYC).", "r²SCAN relaxation of the glass in our DFT code, 6 runs (117 atoms): 114 to 294 s each on 16 vCPUs (AMD EPYC, Intel Xeon).", "levels of the glass in our DFT code, once with HSE06 and twice with dielectric-dependent PBE0, 6 runs (117 atoms): 205 to 374 s each on 16 vCPUs (AMD EPYC, Intel Xeon).", "melt and quench of the insulator on the channel with PET-MAD, 4 runs (239 atoms): 703 to 1,371 s each on 16 vCPUs (AMD EPYC, Intel Xeon).", "r²SCAN dynamics of the stack in our DFT code, 156 runs (239 atoms): 469 to 3,147 s each on 16 vCPUs (AMD EPYC, Intel Xeon).", "r²SCAN relaxation of the stack in our DFT code, 8 runs (239 atoms): 106 to 227 s each on 16 vCPUs (AMD EPYC)."]}